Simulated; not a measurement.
{"formula": "LaPO4", "space_group": "P2_1/c", "property": "relaxed structure and ground state", "method": {"name": "vdW-DF3-opt2", "program": "VASP 6.6.1", "in_general": "The crystal is relaxed with density functional theory in VASP, a plane-wave PAW code, using vdW-DF3-opt2, a nonlocal van der Waals functional, with spin. DFT starts from a learned potential's guess (PET-MAD or PET-OMat) where that lies near the starting structure, and from the starting structure too where the guess goes far. A few collinear magnetic orders are tried wherever a moment survives, and the relaxation keeps the starting symmetry unless such an order lowers it. All this is at 0 K, for perfectly ordered crystals, without zero-point energy, spin–orbit coupling or a Hubbard U. VASP gives the energies, forces and stresses, and our own optimiser moves the atoms and the cell, with the stress corrected for the finite cutoff."}, "values": {"volume_Å3_per_atom": 12.76, "density_g_per_cm3": 5.07, "formation_energy_eV_per_atom": -3.208, "band_gap_eV": 4.72, "least_direct_gap_eV": 4.72, "magnetic_order": "none"}, "structure": {"cell": {"a": 6.502, "b": 7.078, "c": 8.285, "beta": 126.55}, "sites": [["La", "4e", 0.1797, 0.1597, 0.2815], ["P", "4e", 0.3096, 0.664, 0.196], ["O", "4e", 0.1172, 0.6676, 0.6193], ["O", "4e", 0.1964, 0.5068, 0.2516], ["O", "4e", 0.3307, 0.6081, 0.0252], ["O", "4e", 0.4137, 0.2149, 0.1268]], "relaxed_in": "vdW-DF3-opt2", "starting_structure": "a measured one from the Crystallography Open Database", "before_relaxation": {"space_group": "P2_1/c", "cell": {"a": 6.503, "b": 7.071, "c": 8.28, "beta": 126.59}, "sites": [["La", "4e", 0.1809, 0.1603, 0.2815], ["P", "4e", 0.3074, 0.6639, 0.1953], ["O", "4e", 0.1165, 0.6685, 0.6201], ["O", "4e", 0.1974, 0.5077, 0.2497], ["O", "4e", 0.327, 0.6071, 0.0252], ["O", "4e", 0.4176, 0.2168, 0.1277]]}}, "measured": ["Measured at an unlisted temperature: a = 6.503 Å, b = 7.071 Å, c = 8.280 Å and β = 126.59° (Ni et al., American Mineralogist 80, 21, 1995; COD 9001647). The relaxed volume is 0.2% larger. In the measured cell, the relaxed fractional coordinates put every atom within 0.03 Å of its measured place."], "notes_on_the_results": {"notes": ["Relaxed LaPO₄: space group P2_1/c, 24 atoms in the primitive cell, 12.76 Å³ per atom, 5.07 g/cm³", "Neighbours: La has 9 O at 2.47 to 2.79 Å [1 more O at 3.18 Å]. P has 4 O (1 at 1.54, 2 at 1.55 and 1 at 1.56 Å). O1 has 1 P at 1.56 Å and 3 La (1 at 2.59, 1 at 2.67 and 1 at 2.79 Å). O2 has 1 P at 1.55 Å and 2 La at 2.48 and 2.54 Å. O3 has 1 P at 1.55 Å and 2 La at 2.51 and 2.60 Å. O4 has 1 P at 1.54 Å and 2 La at 2.47 and 2.54 Å.", "Formation energy: −3.208 eV per atom, from double hcp La (space group P6_3/mmc), black P (space group Cmce; measured enthalpies start from red P or else from white P, which lies higher) and O₂ molecules.", "Magnetism: no moments survive from a start with parallel spins.", "Band gap (vdW-DF3-opt2): 4.72 eV, direct, at the zone-boundary point k = (0.5, 0, 0). The conduction bands are as low at a point near k = (0.34, 0, −0.36), to within 0.01 eV. Here k is in the reciprocal axes of the conventional cell."]}, "run_times": {"this_calculation": ["VASP, vdW-DF3-opt2 single point, 2 runs (24 atoms): 79 s (16 k-points, spin-polarised, light settings) and 2.4 min (72 k-points) on 32 vCPUs (AMD EPYC).", "The learned potential PET-OMat, finite-difference Hessian to precondition DFT's relaxation (24 atoms): 12 s on 4 vCPUs (AMD EPYC).", "VASP, vdW-DF3-opt2 relaxation (24 atoms, 16 k-points, 3 steps): 3.1 min on 32 vCPUs (AMD EPYC).", "VASP, vdW-DF3-opt2 single point with band energies (24 atoms, 36 k-points, bands at 116 k-points): 7.5 min on 32 vCPUs (AMD EPYC).", "Together these used 7.6 vCPU-hours."]}}